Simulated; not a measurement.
{"property": "core-level binding energies and their shifts (XPS)", "surface": "bare Si(100), with buckled dimers (p(2×2))", "species": "SiH(NMe2)3 (tris(dimethylamino)silane), after a reaction on the surface. It is split into C4H13N2Si (bonded to the surface's Si) and C2H6N (bonded to the surface's Si). Within the adsorbate 1 Si–N bond opened.", "structure_from": "r²SCAN+rVV10 in our DFT code relaxed it, after a search with a learned potential. That search was for the whole adsorbate and met this product on the way, so other products may lie lower, and the barrier to it wasn't calculated. In that functional it lies at -3.26 eV from the clean slab and the free adsorbate.", "series": ["Core levels of the products of the adsorption of the dimethylaminosilanes on bare Si(100), with buckled dimers (p(2×2)), changing the number of amino groups", "Core levels of the products of the adsorption of SiH(NMe2)3 on the bare (100) faces of group IV, changing the crystal", "Core levels of the products of the adsorption of SiH(NMe2)3 on Si(100), changing how the surface is ended"], "slab": "The slab was cut from the bulk crystal, with 7 atomic layers and an H-capped back. The lowest 2 layers and their H are held. Here its cell has 57 Si, 35 H, 6 C and 3 N in all, on 1.18 nm², which makes 0.85 of the added species per nm². The p(2×2) buckling stands in for the real face's closely related c(4×2).", "definition": "A binding energy is the energy that takes one electron out of that atom's core shell, with the other electrons relaxed and the nuclei held, as in the main line of an X-ray photoelectron spectrum (XPS). It counts from the clean face's vacuum level, with the substrate's own lines held where they are on the clean face, as spectra are aligned in practice. A measured spectrum counts from the sample's Fermi level, and so lies several eV lower, so it's the distances between the lines here, the substrate's included, that compare with one. A shift is this line less the other, so that a positive one is a higher binding energy. Its initial-state part is the change in the depth of the shell's Kohn–Sham level without a hole, and its final-state part is the rest, which is negative where the hole is better screened. Satellites, multiplets and vibrations are left out.", "method": "Plane-wave PAW DFT in VASP 6.6.1, in r²SCAN, HSE06 and PBEsol, all on that one structure, with a cutoff of 450 eV, real-space projectors, Gaussian smearing of 0.05 eV, a shifted 2×2 mesh, and the Coulomb kernel cut off across the vacuum. The PAW files are Si_GW, H, C and N_GW. Each energy is the difference of two self-consistent total energies, with and without the hole (ΔSCF). The hole is spherical and has no spin, and the rest of the core is frozen. The runs have no spin. The electron leaves the slab. Our own classical correction turns the thin slab, with a hole in every cell, into a thick solid with one hole. It treats the hole as a charge in a layered dielectric (after Komsa and Pasquarello, Phys. Rev. Lett. 110, 095505, 2013), whose permittivity is the slab's own answer to a field in r²SCAN. With a hole the bands' fillings are held, with few or no empty bands, so VASP's warnings of too few bands and of their order are expected. The energy is minimised until a step gains under 3 meV, or for at most 16 steps (twice, if those still gain over 30), in PBEsol from the ground state's orbitals, and then in each other functional from the last one's. That aims at the state which grows out of the ground state, though where the hole pulls an empty level down, electrons can drift into it. HSE06 took one point of that mesh, plus r²SCAN's change from there to the whole mesh. Charges are Bader's, from critic2, and count the hole's own. They're only a rough guide to a shift, since a hole makes its atom's basin swell, and the border between two atoms of one element moves easily. So a species' gain of Bader electrons overstates what the hole draws from the slab, most of all where its atom is bonded to the surface. A bond here is a distance within about 0.4 Å of the sum of two covalent radii. For H that is 0.3 Å, so a line's fragment may be named without an H that bridges to the surface.", "scale": "The calculation gives only differences, so each functional is made to match one measured line of each element, which no shift depends on: Si 2p3/2 at 107.1 eV in SiH4 gas (our estimate from the 107.3 eV that Ozaki et al., 2016 give for Si 2p, which we take for the doublet's centre); N 1s at 405.52 eV in NH3 gas (as given by Jana and Herbert, 2023); C 1s at 290.84 eV in CH4 gas (as given by Wang and Chong, 2025).", "known_errors": "Our lab check was on bare and ended faces of Si, Ge, diamond and SiC, small organic molecules on Si and Ge, and bare III–V faces. r²SCAN missed 31 measured shifts between two lines of one element in one sample by 0.12 eV on average, or 25% of their mean size (HSE06 by 0.12 eV and PBEsol by 0.14 eV), and by 0.6 at most, and had the right sign in 24 of the 25 of 0.2 eV or more. It missed 6 distances between lines of unlike elements by 0.17 eV on average, or 0.06% (HSE06 by 0.16 eV and PBEsol by 0.24 eV), and by 0.3 at most. In a change of those from one species or surface to another it missed by 0.23 eV, or 25% of the changes' mean size. That met our own marks. It had no case like this one, with such a species on this sort of substrate, so these values' errors may be larger. On the molecules by which we chose the PAW files, r²SCAN's shifts differed on average from those of all-electron PySCF, whose whole core relaxes, by 0.18 eV for Si (7%; 6 molecules; 0.11 eV in the final-state part alone), 0.04 eV for N (1%; 8 molecules; 0.02 eV in the final-state part alone) and 0.05 eV for C (1%; 10 molecules; 0.03 eV in the final-state part alone). In tests on a few insulators and semiconductors, a line moved by 0.03 eV on average and 0.16 at most with the holes twice as far apart, at the same coverage (21 holes, in PBEsol); by 0.03 eV on average and 0.10 at most with a thicker slab (9 holes, in PBEsol); by 0.01 eV on average and 0.08 at most with a finer k-mesh (15 holes, in PBEsol); by 0.03 eV on average and 0.13 at most with a cutoff of 600 eV and exact projectors (9 holes, in r²SCAN). No shift of a surface species from a free molecule was checked against measurements, and such a one also has the error of the face's vacuum level. The lines are for this coverage, and include the field of the species in the other cells. In three PBEsol tests outside metals, a quarter of the coverage moved a line by 0.14 to 0.37 eV, or 14 to 27% of the species' change to the vacuum level. A line also depends on its structure: bonds 0.02 Å shorter moved one molecule's Hf 4f by 0.22 eV.", "substrate": {"about": "Its own lines are of a hole on one atom near the clean slab's middle, which is only 4 Å under its outermost atoms, moved by their initial-state shifts to the mean of that element's atoms there.", "binding_energy_eV": {"Si 2p3/2": {"r²SCAN": 104.24, "HSE06": 104.29, "PBEsol": 104.34}}, "standard_deviation_of_those_atoms'_levels_in_r²SCAN_eV": {"Si": 0.17}, "electronic_permittivity_in_the_slab's_middle_in_r²SCAN": 12.3, "change_of_the_vacuum_level_from_the_clean_face's_in_r²SCAN_eV": -1.47}, "lines": [{"line": "Si 2p3/2", "atom": "Si1", "which_is": "Si in C4H13N2Si, bonded to H and 2 N, and to Si of the surface", "atoms_like_it_with_itself": 1, "bond_lengths_ang": {"H": [1.48], "N": [1.7, 1.95], "surface Si": [2.36]}, "height_over_the_clean_face's_outermost_heavy_atom_ang": 1.7, "binding_energy_eV": {"r²SCAN": 106.23, "HSE06": 106.29, "PBEsol": 106.1}, "shifts": [{"from": "the substrate's own line", "eV": {"r²SCAN": 1.99, "HSE06": 2.0, "PBEsol": 1.76}, "initial-state_part_in_r²SCAN_eV": 1.14, "final-state_part_in_r²SCAN_eV": 0.85}, {"from": "free SiH(NMe2)3's Si bonded to H and 3 N", "eV": {"r²SCAN": 0.07, "HSE06": 0.08, "PBEsol": 0.01}, "initial-state_part_in_r²SCAN_eV": 2.27, "final-state_part_in_r²SCAN_eV": -2.2}], "in_r²SCAN": {"bader_charge_without_and_with_the_hole_e": [1.85, 1.35], "species'_gain_of_bader_electrons_with_the_hole": 0.63, "correction_for_the_hole's_images_already_included_eV": 2.75}}, {"line": "N 1s", "atom": "N2", "which_is": "N in C4H13N2Si, bonded to 2 C and Si, and to Si of the surface", "atoms_like_it_with_itself": 1, "bond_lengths_ang": {"C": [1.49, 1.49], "Si": [1.95], "surface Si": [1.93]}, "height_over_the_clean_face's_outermost_heavy_atom_ang": 1.2, "binding_energy_eV": {"r²SCAN": 405.25, "HSE06": 405.29, "PBEsol": 405.23}, "shifts": [{"from": "free SiH(NMe2)3's N bonded to 2 C and Si", "eV": {"r²SCAN": 1.5, "HSE06": 1.5, "PBEsol": 1.32}, "initial-state_part_in_r²SCAN_eV": 3.72, "final-state_part_in_r²SCAN_eV": -2.22}], "in_r²SCAN": {"bader_charge_without_and_with_the_hole_e": [-1.59, -1.39], "species'_gain_of_bader_electrons_with_the_hole": 0.35, "correction_for_the_hole's_images_already_included_eV": 2.72}}, {"line": "C 1s", "atom": "C3", "which_is": "C in C4H13N2Si, bonded to 3 H and N", "atoms_like_it_with_itself": 1, "bond_lengths_ang": {"H": [1.09, 1.1, 1.1], "N": [1.45]}, "height_over_the_clean_face's_outermost_heavy_atom_ang": 2.5, "binding_energy_eV": {"r²SCAN": 291.01, "HSE06": 290.99, "PBEsol": 290.89}, "shifts": [{"from": "free SiH(NMe2)3's C bonded to 3 H and N", "eV": {"r²SCAN": -0.12, "HSE06": -0.15, "PBEsol": -0.22}, "initial-state_part_in_r²SCAN_eV": 1.44, "final-state_part_in_r²SCAN_eV": -1.56}], "in_r²SCAN": {"bader_charge_without_and_with_the_hole_e": [0.34, -0.76], "species'_gain_of_bader_electrons_with_the_hole": 0.25, "correction_for_the_hole's_images_already_included_eV": 2.96}}, {"line": "C 1s", "atom": "C4", "which_is": "C in C4H13N2Si, bonded to 3 H and N", "atoms_like_it_with_itself": 3, "bond_lengths_ang": {"H": [1.09, 1.09, 1.09], "N": [1.49]}, "height_over_the_clean_face's_outermost_heavy_atom_ang": 2.4, "binding_energy_eV": {"r²SCAN": 291.47, "HSE06": 291.46, "PBEsol": 291.3}, "shifts": [{"from": "free SiH(NMe2)3's C bonded to 3 H and N", "eV": {"r²SCAN": 0.33, "HSE06": 0.32, "PBEsol": 0.19}, "initial-state_part_in_r²SCAN_eV": 2.09, "final-state_part_in_r²SCAN_eV": -1.76}], "in_r²SCAN": {"bader_charge_without_and_with_the_hole_e": [0.23, -0.78], "species'_gain_of_bader_electrons_with_the_hole": 0.31, "range_of_the_like_atoms'_initial-state_shifts_from_this_one_eV": [-0.26, 0.05], "correction_for_the_hole's_images_already_included_eV": 2.86}}, {"line": "N 1s", "atom": "N5", "which_is": "N in C2H6N, bonded to 2 C, and to Si of the surface", "atoms_like_it_with_itself": 1, "bond_lengths_ang": {"C": [1.45, 1.45], "surface Si": [1.74]}, "height_over_the_clean_face's_outermost_heavy_atom_ang": 1.3, "binding_energy_eV": {"r²SCAN": 403.37, "HSE06": 403.34, "PBEsol": 403.44}, "shifts": [{"from": "free SiH(NMe2)3's N bonded to 2 C and Si", "eV": {"r²SCAN": -0.38, "HSE06": -0.44, "PBEsol": -0.47}, "initial-state_part_in_r²SCAN_eV": 1.58, "final-state_part_in_r²SCAN_eV": -1.96}], "in_r²SCAN": {"bader_charge_without_and_with_the_hole_e": [-1.52, -1.35], "species'_gain_of_bader_electrons_with_the_hole": 0.22, "correction_for_the_hole's_images_already_included_eV": 2.69}}, {"line": "N 1s", "atom": "N6", "which_is": "N in C4H13N2Si, bonded to 2 C and Si", "atoms_like_it_with_itself": 1, "bond_lengths_ang": {"C": [1.45, 1.45], "Si": [1.7]}, "height_over_the_clean_face's_outermost_heavy_atom_ang": 2.8, "binding_energy_eV": {"r²SCAN": 404.22, "HSE06": 404.22, "PBEsol": 404.27}, "shifts": [{"from": "free SiH(NMe2)3's N bonded to 2 C and Si", "eV": {"r²SCAN": 0.48, "HSE06": 0.43, "PBEsol": 0.36}, "initial-state_part_in_r²SCAN_eV": 2.08, "final-state_part_in_r²SCAN_eV": -1.6}], "in_r²SCAN": {"bader_charge_without_and_with_the_hole_e": [-1.57, -1.35], "species'_gain_of_bader_electrons_with_the_hole": 0.39, "correction_for_the_hole's_images_already_included_eV": 3.01}}, {"line": "C 1s", "atom": "C7", "which_is": "C in C2H6N, bonded to 3 H and N", "atoms_like_it_with_itself": 2, "bond_lengths_ang": {"H": [1.09, 1.1, 1.11], "N": [1.45]}, "height_over_the_clean_face's_outermost_heavy_atom_ang": 1.5, "binding_energy_eV": {"r²SCAN": 290.7, "HSE06": 290.68, "PBEsol": 290.57}, "shifts": [{"from": "free SiH(NMe2)3's C bonded to 3 H and N", "eV": {"r²SCAN": -0.43, "HSE06": -0.46, "PBEsol": -0.54}, "initial-state_part_in_r²SCAN_eV": 1.28, "final-state_part_in_r²SCAN_eV": -1.71}], "in_r²SCAN": {"bader_charge_without_and_with_the_hole_e": [0.36, -0.77], "species'_gain_of_bader_electrons_with_the_hole": 0.16, "range_of_the_like_atoms'_initial-state_shifts_from_this_one_eV": [0.0, 0.16], "correction_for_the_hole's_images_already_included_eV": 2.75}}, {"line": "Si 2p3/2", "atom": "Si8", "which_is": "surface Si bonded to 3 Si, and to N of the species", "atoms_like_it_with_itself": 1, "bond_lengths_ang": {"Si": [2.35, 2.37, 2.41], "species N": [1.74]}, "height_over_the_clean_face's_outermost_heavy_atom_ang": -0.3, "binding_energy_eV": {"r²SCAN": 104.79, "HSE06": 104.84, "PBEsol": 104.81}, "shifts": [{"from": "the substrate's own line", "eV": {"r²SCAN": 0.54, "HSE06": 0.55, "PBEsol": 0.47}, "initial-state_part_in_r²SCAN_eV": 0.29, "final-state_part_in_r²SCAN_eV": 0.25}], "in_r²SCAN": {"bader_charge_without_and_with_the_hole_e": [0.83, -0.28], "correction_for_the_hole's_images_already_included_eV": 2.5}}, {"line": "Si 2p3/2", "atom": "Si9", "which_is": "surface Si bonded to 3 Si, and to N of the species", "atoms_like_it_with_itself": 1, "bond_lengths_ang": {"Si": [2.34, 2.39, 2.4], "species N": [1.93]}, "height_over_the_clean_face's_outermost_heavy_atom_ang": -0.4, "binding_energy_eV": {"r²SCAN": 105.01, "HSE06": 105.1, "PBEsol": 105.03}, "shifts": [{"from": "the substrate's own line", "eV": {"r²SCAN": 0.77, "HSE06": 0.8, "PBEsol": 0.68}, "initial-state_part_in_r²SCAN_eV": 0.65, "final-state_part_in_r²SCAN_eV": 0.12}], "in_r²SCAN": {"bader_charge_without_and_with_the_hole_e": [0.36, -0.52], "correction_for_the_hole's_images_already_included_eV": 2.48}}, {"line": "Si 2p3/2", "atom": "Si10", "which_is": "surface Si bonded to 3 Si, and to Si of the species", "atoms_like_it_with_itself": 1, "bond_lengths_ang": {"Si": [2.34, 2.41, 2.41], "species Si": [2.36]}, "height_over_the_clean_face's_outermost_heavy_atom_ang": -0.3, "binding_energy_eV": {"r²SCAN": 104.46, "HSE06": 104.53, "PBEsol": 104.55}, "shifts": [{"from": "the substrate's own line", "eV": {"r²SCAN": 0.21, "HSE06": 0.24, "PBEsol": 0.21}, "initial-state_part_in_r²SCAN_eV": 0.13, "final-state_part_in_r²SCAN_eV": 0.08}], "in_r²SCAN": {"bader_charge_without_and_with_the_hole_e": [0.04, -1.45], "correction_for_the_hole's_images_already_included_eV": 2.51}}], "agreement_of_the_functionals": {"shifts_whose_sign_they_agree_on": 10, "shifts_whose_sign_they_disagree_on": 0, "other_shifts_within_0.1_eV_of_zero_in_one_or_more": 1, "their_mean_span": "0.12 eV, or 19% of the shifts' mean size"}, "clean_face's_top_atoms'_binding_energies_in_r²SCAN_eV": ["Si bonded to 3 Si, 0.0 Å deep: 103.74", "Si bonded to 4 Si, 1.5 Å deep: 104.27", "Si bonded to 3 Si, 0.7 Å deep: 104.46"], "structure": {"about": "In Å, with z along the outward normal. The atoms with lines are numbered, and the rest of the species and the slab's nearest atoms follow.", "cell_ang": [[10.872, 0.0, 0.0], [0.0, 10.872, 0.0], [0.0, 0.0, 25.0]], "atoms": ["Si1 0.00 0.00 0.00", "N2 -0.98 -1.62 -0.45", "C3 2.59 -0.65 0.77", "C4 -1.90 -1.99 0.66", "N5 -1.43 3.25 -0.42", "N6 1.21 -0.38 1.13", "C7 -2.69 3.93 -0.19", "Si8 -1.01 2.76 -2.04", "Si9 -1.97 -1.36 -2.09", "Si10 0.67 1.04 -2.02", "H -1.09 0.68 0.73", "C -0.37 3.72 0.45", "H -2.98 3.85 0.86", "H -3.48 3.48 -0.79", "H -2.64 5.01 -0.45", "H 0.54 3.13 0.31", "H -0.68 3.64 1.50", "H -0.10 4.77 0.25", "C 0.01 -2.71 -0.62", "H 0.75 -2.44 -1.38", "H -0.49 -3.63 -0.94", "H 0.53 -2.89 0.32", "H -2.40 -2.93 0.42", "H -2.65 -1.21 0.78", "H -1.33 -2.11 1.58", "C 0.94 -0.62 2.54", "H 2.77 -0.39 -0.28", "H 2.85 -1.71 0.89", "H 3.27 -0.05 1.38", "H 1.63 -0.04 3.16", "H -0.08 -0.30 2.79", "H 1.05 -1.67 2.81", "Si -0.19 -0.63 -3.42", "Si -2.81 1.80 -3.21", "Si -0.04 4.56 -3.24", "Si -2.78 -3.35 -3.13", "Si -3.73 0.23 -1.68", "Si 2.60 2.03 -3.07", "Si 2.79 7.38 -3.17", "Si 1.30 -2.13 -4.48", "Si -6.37 -2.55 -1.83", "Si -1.51 0.66 -4.80", "Si -5.67 -6.23 -3.15", "Si -4.85 -4.17 -2.42", "Si -4.14 -2.09 -4.65", "Si 2.01 5.31 -2.44", "Si 1.31 3.23 -4.66", "Si -5.34 -0.82 -3.10"]}, "run_times": ["the ground state of a slab in VASP, in PBEsol and then r²SCAN, with its answer to a field (101 atoms): 523 s on 16 vCPUs (Intel Xeon).", "the ground state of a slab in VASP, in PBEsol and then r²SCAN and then HSE06 (101 atoms): 652 s on 16 vCPUs (Intel Xeon).", "a core hole of a slab in VASP, in PBEsol and then r²SCAN, 10 runs (101 atoms): 208 to 436 s each on 16 vCPUs (AMD EPYC, Intel Xeon).", "a core hole of a slab in VASP, in PBEsol and then r²SCAN and then HSE06, 10 runs (101 atoms): 290 to 565 s each on 16 vCPUs (AMD EPYC, Intel Xeon)."]}